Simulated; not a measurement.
{"formula": "GdPd", "space_group": "Cmcm", "property": "relaxed structure and ground state", "method": {"name": "PBE", "program": "dft", "in_general": "The crystal is relaxed with density functional theory in a plane-wave PAW code, using PBE, a GGA functional, with spin. DFT starts from a learned potential's guess (PET-MAD or PET-OMat) where that lies near the starting structure, and from the starting structure too where the guess goes far. A few collinear magnetic orders are tried wherever a moment survives, and the relaxation keeps the starting symmetry unless such an order lowers it. All this is at 0 K, for perfectly ordered crystals, without zero-point energy, spin–orbit coupling, a Hubbard U or long-range dispersion forces."}, "structure": {"cell": {"a": 3.8, "b": 10.724, "c": 4.565}, "sites": [["Gd", "4c", 0, 0.1372, 0.25], ["Pd", "4c", 0, 0.4139, 0.25]], "relaxed_in": "PBE", "starting_structure": "a measured one from the Crystallography Open Database", "before_relaxation": {"space_group": "Cmcm", "cell": {"a": 3.736, "b": 10.55, "c": 4.548}, "sites": [["Gd", "4c", 0, 0.14, 0.25], ["Pd", "4c", 0, 0.415, 0.25]]}}, "values": {"volume_Å3_per_atom": 23.25, "density_g_per_cm3": 9.41, "formation_energy_eV_per_atom": -0.868, "band_gap_eV": 0.0, "magnetic_order": "antiferromagnetic", "net_spin_moment_μB_per_formula_unit": 0.0, "largest_atomic_spin_moment_μB": 6.98}, "measured": ["Measured at an unlisted temperature: a = 3.736 Å, b = 10.550 Å and c = 4.548 Å (Comptes Rendus Hebdomadaires des Seances de l'Academie des Sciences, Serie B 266, 1483, 1968; COD 1522695). The relaxed volume is 3.8% larger. In the measured cell, the relaxed fractional coordinates put every atom within 0.03 Å of its measured place."], "notes_on_the_results": {"notes": ["Relaxed GdPd: space group Cmcm, 4 atoms in the primitive cell, 23.25 Å³ per atom, 9.41 g/cm³", "Neighbours: Gd has 7 Pd (1 at 2.97, 4 at 3.02 and 2 at 3.06 Å) and 8 Gd (2 at 3.72, 2 at 3.80 and 4 at 3.83 Å). Pd has 2 Pd at 2.94 Å and 7 Gd (1 at 2.97, 4 at 3.02 and 2 at 3.06 Å).", "Formation energy: −0.868 eV per atom, from hcp Gd (space group P6_3/mmc, antiferromagnetic in PBE, unlike the real metal) and fcc Pd (space group Fm-3m).", "Magnetism: antiferromagnetic, with no net moment. Spins are opposed in all of the Gd–Gd pairs at 3.72 Å and in all at 3.80 Å. The spins form (110) layers 1.0 to 2.6 Å apart, two up and two down. The moments within atomic spheres, whose radii are about 0.4 of each atom's shortest bond and so grow with it, are Gd ±6.98 μB.", "This is the lowest state found from nine collinear starts. On the structure relaxed from parallel spins, rougher runs with fewer k-points give the states these energies in meV per Gd, by the share of Gd–Gd pairs that are opposed: this order (all at 3.73 Å, all at 3.79 Å, half at 3.83 Å and half at 5.69 Å), −6.2; half at 3.73 Å, all at 3.79 Å, half at 3.83 Å and half at 5.69 Å, −4.8; half at 3.73 Å, none at 3.79 Å, half at 3.83 Å and all at 5.69 Å, −2.4; half at 3.73 Å, none at 3.79 Å, half at 3.83 Å and none at 5.69 Å, −1.2; parallel, 0. With each relaxed and with the full k-points, this state lies 4.3 meV per Gd below parallel spins. The list leaves out further states, from +0.6 up.", "This order strains the crystal by up to 0.2%, which is averaged out in the structure above.", "Band gap (PBE): none, so it is a metal. The density of states at the Fermi level, averaged over about 0.1 eV, is 0.78 per eV per atom."]}, "run_times": {"this_calculation": ["PBE single point, 11 runs (spin-polarised): from 4 s (4 atoms, 120 k-points) to 20 s (8 atoms, 192 k-points, light settings) on 4 vCPUs (AMD EPYC), summing to 2.3 min.", "PBE single point, 2 runs (8 atoms, spin-polarised): 7 s (192 k-points, light settings) and 29 s (1,280 k-points) on 16 vCPUs (AMD EPYC).", "PBE relaxation (4 atoms, 420 k-points, spin-polarised, 5 steps): 11 s on 4 vCPUs (AMD EPYC).", "PBE relaxation, 3 runs (spin-polarised): from 22 s (4 atoms, 2,560 k-points, 6 steps) to 38 s (4 atoms, 2,400 k-points, 6 steps) on 16 vCPUs (AMD EPYC), summing to 96 s.", "PBE single point with band energies (8 atoms, 1,280 k-points, bands at 327 k-points, spin-polarised): 26 s on 16 vCPUs (AMD EPYC).", "Together these used 52 vCPU-minutes."]}}